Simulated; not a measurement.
{"series": "Ions by the loss of OMe from B(OMe)X2, in the gas", "what_changes": "the ligand X", "about": "These values are gathered from the members' own records, and the series may have further members that aren't given here. A pair of members is compared in the methods that have both. The methods disagree on it if two put it in opposite orders, each by more than any stated margin, and it's otherwise too close to tell if one is within that margin. Signs are counted likewise. A percentage is null where the mean size is within the margin. Agreement between methods doesn't show that they're right.", "quantities": [{"quantity": "the threshold at 0 K of dissociative attachment, with the electron on what is lost, in eV", "methods_and_checks": ["A threshold is the least energy that an electron has to bring for the parts at rest, with no barrier or resonance calculated, and a negative one means that the step gives out energy. Single points in PySCF, in a triple-zeta basis with diffuse functions (quadruple zeta for CCSD(T)), on ωB97X-D3(BJ) structures, with a shared spin–orbit shift and, unless the value is vertical, zero-point energy. A member may never have been made. Each ion has the lowest form that any start reached. Other isomers weren't searched for, and may lie lower. Thresholds of attachment aren't checked against measurements."], "members": [{"member": "e⁻ + BH2(OMe) → BH2 + OCH3⁻ (X = H)", "ωB97M-V": 4.55, "PBE0-D3(BJ)": 4.42, "r²SCAN-D4": 4.29, "B2GP-PLYP-D3(BJ)": 4.46, "CCSD(T)": 4.49}, {"member": "e⁻ + BMe2(OMe) → BMe2 + OCH3⁻ (X = Me)", "ωB97M-V": 4.39, "PBE0-D3(BJ)": 4.21, "r²SCAN-D4": 4.09, "B2GP-PLYP-D3(BJ)": 4.31, "CCSD(T)": 4.36}, {"member": "e⁻ + BCl2(OMe) → BCl2 + OCH3⁻ (X = Cl)", "ωB97M-V": 4.39, "PBE0-D3(BJ)": 4.2, "r²SCAN-D4": 4.05, "B2GP-PLYP-D3(BJ)": 4.3, "CCSD(T)": 4.32}], "agreement": {"margin": 0.05, "all methods": {"on_each_member's_sign": {"agree": 3, "disagree": 0}, "on_each_pair's_order": {"agree": 2, "disagree": 0, "too_close_to_tell": 1}}, "PBE0-D3(BJ) against ωB97M-V": {"on_each_member's_sign": {"agree": 3, "disagree": 0}, "on_each_pair's_order": {"agree": 2, "disagree": 0, "too_close_to_tell": 1}, "mean_difference": -0.167, "mean_absolute_difference_as_percent_of_the_mean_size": 3.8, "mean_absolute_difference_in_changes_between_members_as_percent_of_their_mean_size": 37.5}, "r²SCAN-D4 against ωB97M-V": {"on_each_member's_sign": {"agree": 3, "disagree": 0}, "on_each_pair's_order": {"agree": 2, "disagree": 0, "too_close_to_tell": 1}, "mean_difference": -0.3, "mean_absolute_difference_as_percent_of_the_mean_size": 6.8, "mean_absolute_difference_in_changes_between_members_as_percent_of_their_mean_size": 50.0}, "B2GP-PLYP-D3(BJ) against ωB97M-V": {"on_each_member's_sign": {"agree": 3, "disagree": 0}, "on_each_pair's_order": {"agree": 2, "disagree": 0, "too_close_to_tell": 1}, "mean_difference": -0.0867, "mean_absolute_difference_as_percent_of_the_mean_size": 2.0, "mean_absolute_difference_in_changes_between_members_as_percent_of_their_mean_size": 6.2}, "CCSD(T) against ωB97M-V": {"on_each_member's_sign": {"agree": 3, "disagree": 0}, "on_each_pair's_order": {"agree": 2, "disagree": 0, "too_close_to_tell": 1}, "mean_difference": -0.0533, "mean_absolute_difference_as_percent_of_the_mean_size": 1.2, "mean_absolute_difference_in_changes_between_members_as_percent_of_their_mean_size": 25.0}}}, {"quantity": "the threshold at 0 K of dissociative ionisation, in eV", "methods_and_checks": ["A threshold is the least energy that an electron has to bring for the parts at rest, with no barrier or resonance calculated, and a negative one means that the step gives out energy. Single points in PySCF, in a triple-zeta basis with diffuse functions (quadruple zeta for CCSD(T)), on ωB97X-D3(BJ) structures, with a shared spin–orbit shift and, unless the value is vertical, zero-point energy. A member may never have been made. Each ion has the lowest form that any start reached. Other isomers weren't searched for, and may lie lower. The check that follows covers only the members that are marked as within it. On 16 measured thresholds of dissociative ionisation (of halomethanes, three hydrides and three carbonyls), ωB97M-V is off by a mean of 0.25 eV (2.1%), which passes the limit of 3% that was set beforehand, as do its trends."], "members": [{"member": "e⁻ + BH2(OMe) → BH2⁺ + OCH3 + 2 e⁻ (X = H)", "ωB97M-V": 14.17, "PBE0-D3(BJ)": 14.22, "r²SCAN-D4": 14.22, "B2GP-PLYP-D3(BJ)": 14.16, "CCSD(T)": 14.24}, {"member": "e⁻ + BMe2(OMe) → BMe2⁺ + OCH3 + 2 e⁻ (X = Me)", "ωB97M-V": 11.72, "PBE0-D3(BJ)": 11.66, "r²SCAN-D4": 11.58, "B2GP-PLYP-D3(BJ)": 11.8, "CCSD(T)": 11.97}, {"member": "e⁻ + BCl2(OMe) → BCl2⁺ + OCH3 + 2 e⁻ (X = Cl)", "ωB97M-V": 13.06, "PBE0-D3(BJ)": 13.01, "r²SCAN-D4": 12.92, "B2GP-PLYP-D3(BJ)": 13.1, "CCSD(T)": 13.21}], "agreement": {"margin": 0.05, "all methods": {"on_each_member's_sign": {"agree": 3, "disagree": 0}, "on_each_pair's_order": {"agree": 3, "disagree": 0}}, "PBE0-D3(BJ) against ωB97M-V": {"on_each_member's_sign": {"agree": 3, "disagree": 0}, "on_each_pair's_order": {"agree": 3, "disagree": 0}, "mean_difference": -0.02, "mean_absolute_difference_as_percent_of_the_mean_size": 0.4, "mean_absolute_difference_in_changes_between_members_as_percent_of_their_mean_size": 4.5}, "r²SCAN-D4 against ωB97M-V": {"on_each_member's_sign": {"agree": 3, "disagree": 0}, "on_each_pair's_order": {"agree": 3, "disagree": 0}, "mean_difference": -0.0767, "mean_absolute_difference_as_percent_of_the_mean_size": 0.8, "mean_absolute_difference_in_changes_between_members_as_percent_of_their_mean_size": 7.8}, "B2GP-PLYP-D3(BJ) against ωB97M-V": {"on_each_member's_sign": {"agree": 3, "disagree": 0}, "on_each_pair's_order": {"agree": 3, "disagree": 0}, "mean_difference": 0.0367, "mean_absolute_difference_as_percent_of_the_mean_size": 0.3, "mean_absolute_difference_in_changes_between_members_as_percent_of_their_mean_size": 3.7}, "CCSD(T) against ωB97M-V": {"on_each_member's_sign": {"agree": 3, "disagree": 0}, "on_each_pair's_order": {"agree": 3, "disagree": 0}, "mean_difference": 0.157, "mean_absolute_difference_as_percent_of_the_mean_size": 1.2, "mean_absolute_difference_in_changes_between_members_as_percent_of_their_mean_size": 7.3}}}, {"quantity": "the threshold at 0 K of dissociative attachment, with the electron on what remains, in eV", "methods_and_checks": ["A threshold is the least energy that an electron has to bring for the parts at rest, with no barrier or resonance calculated, and a negative one means that the step gives out energy. Single points in PySCF, in a triple-zeta basis with diffuse functions (quadruple zeta for CCSD(T)), on ωB97X-D3(BJ) structures, with a shared spin–orbit shift and, unless the value is vertical, zero-point energy. A member may never have been made. Each ion has the lowest form that any start reached. Other isomers weren't searched for, and may lie lower. Thresholds of attachment aren't checked against measurements."], "members": [{"member": "e⁻ + BH2(OMe) → BH2⁻ + OCH3 (X = H)", "note": "The singlet of BH2⁻ lies too close to its triplet to be sure of its spin.", "ωB97M-V": 5.74, "PBE0-D3(BJ)": 5.39, "r²SCAN-D4": 5.19, "B2GP-PLYP-D3(BJ)": 5.81, "CCSD(T)": 5.77}, {"member": "e⁻ + BMe2(OMe) → BMe2⁻ + OCH3 (X = Me)", "ωB97M-V": 5.8, "PBE0-D3(BJ)": 5.7, "r²SCAN-D4": 5.63, "B2GP-PLYP-D3(BJ)": 5.85, "CCSD(T)": 5.74}, {"member": "e⁻ + BCl2(OMe) → BCl2⁻ + OCH3 (X = Cl)", "ωB97M-V": 4.43, "PBE0-D3(BJ)": 4.41, "r²SCAN-D4": 4.35, "B2GP-PLYP-D3(BJ)": 4.57, "CCSD(T)": 4.43}], "agreement": {"margin": 0.05, "all methods": {"on_each_member's_sign": {"agree": 3, "disagree": 0}, "on_each_pair's_order": {"agree": 2, "disagree": 0, "too_close_to_tell": 1}}, "PBE0-D3(BJ) against ωB97M-V": {"on_each_member's_sign": {"agree": 3, "disagree": 0}, "on_each_pair's_order": {"agree": 3, "disagree": 0}, "mean_difference": -0.157, "mean_absolute_difference_as_percent_of_the_mean_size": 2.9, "mean_absolute_difference_in_changes_between_members_as_percent_of_their_mean_size": 24.1}, "r²SCAN-D4 against ωB97M-V": {"on_each_member's_sign": {"agree": 3, "disagree": 0}, "on_each_pair's_order": {"agree": 3, "disagree": 0}, "mean_difference": -0.267, "mean_absolute_difference_as_percent_of_the_mean_size": 5.0, "mean_absolute_difference_in_changes_between_members_as_percent_of_their_mean_size": 34.3}, "B2GP-PLYP-D3(BJ) against ωB97M-V": {"on_each_member's_sign": {"agree": 3, "disagree": 0}, "on_each_pair's_order": {"agree": 2, "disagree": 0, "too_close_to_tell": 1}, "mean_difference": 0.0867, "mean_absolute_difference_as_percent_of_the_mean_size": 1.6, "mean_absolute_difference_in_changes_between_members_as_percent_of_their_mean_size": 6.6}, "CCSD(T) against ωB97M-V": {"on_each_member's_sign": {"agree": 3, "disagree": 0}, "on_each_pair's_order": {"agree": 2, "disagree": 0, "too_close_to_tell": 1}, "mean_difference": -0.01, "mean_absolute_difference_as_percent_of_the_mean_size": 0.6, "mean_absolute_difference_in_changes_between_members_as_percent_of_their_mean_size": 6.6}}}]}